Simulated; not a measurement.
{"formula": "Cs2AgAmI6", "space_group": "Fm-3m", "property": "band gap", "method": {"name": "HSE06, without phonons or spin–orbit coupling", "program": "our DFT code", "known_error": "We have no test on such magnets, and in our tests on four magnetic dioxides of actinides HSE06 missed the measured gap by 0.3 eV on average."}, "notes": ["The least direct gap is taken within one spin.", "With americium this gap may depend on the code: in our one test, of its diiodide, VASP's was 0.4 eV narrower than our DFT code's.", "HSE06 with spin–orbit coupling isn't set up here for magnets.", "Spin–orbit coupling, which is left out, splits a partly filled f shell, and may change this gap markedly.", "The remaining notes are on the crystal's structure and ground state.", "Nearly all the compounds of Am from which the hull is built are copies of like elements' compounds, so a missing competing phase is likelier than usual.", "A partly filled 5f shell has several states in r²SCAN, and a calculation can end in one that is up to 0.1 eV per atom above the lowest, with another gap and another ranking of the magnetic orders. In our tests against measurement, r²SCAN bound trivalent americium too weakly, by about 0.8 eV for each Am atom, and tetravalent by 0.4. So it can make americium divalent where it really isn't.", "The ground state's moments on americium are the spins alone, without the orbital moments that spin–orbit coupling brings. In trivalent americium, the usual kind, the orbital moment cancels the spin, so americium may really have no moment.", "r²SCAN puts the filled 5f levels of americium too high and the empty ones too low, which can close a gap, and then makes its magnetic order unreliable.", "Without a U, r²SCAN+rVV10 can turn an insulating oxide or halide with moments into a metal.", "r²SCAN+rVV10 can give a metal moments that are too large, or that the real one lacks, and can choose the wrong order."], "caution": "The crystal's structure or ground state is in some doubt; see the notes after the results.", "structure": {"cell": {"a": 12.061}, "sites": [["Cs", "8c", 0.25, 0.25, 0.25], ["Ag", "4a", 0, 0, 0], ["Am", "4b", 0.5, 0.5, 0.5], ["I", "24e", 0.2461, 0, 0]], "relaxed_in": "r²SCAN+rVV10", "starting_structure": "a guess, made by putting other elements into another crystal's structure, with its cell estimated from like compounds, by learned potentials and a fit to DFT's volumes"}, "values": {"band_gap_eV": 1.11, "gap_type": "indirect, but nearly direct", "least_direct_gap_eV": 1.13, "least_direct_gap_at": "L", "band_gap_with_spin_orbit_eV": null}, "ground_state": {"method": "r²SCAN+rVV10", "program": "our DFT code", "energy_above_hull_meV_per_atom": 19, "band_gap_eV": 0.0, "band_gap_with_spin_orbit_eV": 0.0, "magnetic_order": "ferromagnetic", "kind_of_order_is_decided_in_this_method": false}, "notes_on_the_results": {"notes": ["Both edges belong to the majority spin.", "The structure was relaxed as a metal's, since r²SCAN+rVV10 leaves it no gap.", "The remaining notes are on the crystal's structure and ground state.", "The magnetic order is undecided, since the lowest states are too close to rank with confidence.", "A distortion to a lower symmetry strains the crystal by up to 1.4% and shifts atoms by up to 0.03 Å, which is averaged out in the structure that is given."]}, "run_times": {"this_property": ["Our DFT code, HSE06 single point with band energies, 2 runs (10 atoms, 48 k-points, bands at 7 k-points, spin-polarised): 6.3 to 32 min each on 32 vCPUs (Intel Xeon).", "Our DFT code, PBEsol+U single point, 2 runs (10 atoms, 6 k-points, spin-polarised): 25 to 61 s each on 4 vCPUs (Intel Xeon).", "Our DFT code, PBEsol+U search for the lowest filling of the orbitals (10 atoms, 6 k-points, spin-polarised, light settings): 97 s on 4 vCPUs (Intel Xeon).", "Together these used 21 vCPU-hours."]}}